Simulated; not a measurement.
{"formula": "PtF4", "space_group": "P2/c", "property": "lattice thermal conductivity", "of": {"temperature_K": 600}, "method": {"name": "the phonons' Boltzmann equation by relaxation times, with three-phonon and isotope scattering, and wave-like tunnelling between branches, on forces from r²SCAN+rVV10", "program": "The DFT code and phono3py 4.13, with our own scripts for the force constants", "known_error": "In our tests near 300 K, some in PBEsol, crystals that were too anharmonic for this method or had imaginary modes came out at 0.3 to 4 times the measured value."}, "notes": ["An element's sites are numbered in the order in which the structure lists them.", "Wavevectors q are in the reciprocal axes of the conventional cell.", "The values leave out spin–orbit coupling.", "The remaining notes are on the crystal's structure and ground state.", "In our tests on compounds of Rh, Ir, Pd, Pt or Au with oxygen or a halogen, the gap in r²SCAN+rVV10 was typically 30 to 50% narrower than HSE06's, which may itself be too wide."], "caution": "Some of these results are doubtful; see the notes after them.", "values": {"conductivity_W_per_m_K": null}, "structure": {"cell": {"a": 4.831, "b": 5.434, "c": 5.453, "beta": 111.54}, "sites": [["Pt", "2e", 0, 0.1338, 0.25], ["F", "4g", 0.2374, 0.1225, 0.0232], ["F", "4g", 0.2411, 0.3633, 0.491]], "relaxed_in": "r²SCAN+rVV10", "starting_structure": "a calculated one from the Open Quantum Materials Database"}, "ground_state": {"method": "r²SCAN+rVV10", "program": "dft", "energy_above_hull_meV_per_atom": 70, "magnetic_order": "none"}, "notes_on_the_results": {"notes": ["The conductivity isn't settled, since the fitted force constants give imaginary phonons, among them a long sound wave of 2i cm⁻¹ at q = (0, 0, 1/9) (in the Brillouin zone of P2/c), moving the atoms mostly along b, with 71% of its kinetic energy on Pt and 29% on F (15% on F2 and 14% on F1), which may be the fit's error or a real instability.", "With the imaginary modes simply left out, phono3py gives 1.0 W/(m K) at 600 K, as a mean over directions, with principal values from 0.41 to 2.0. That is by relaxation times and tunnelling, and without four-phonon scattering. It may be far off, and counts as no value. In our test in DFT, five real crystals with modes of up to 110i cm⁻¹ came out at 0.3 to 1.9 times their measured conductivities.", "In its harmonic spectrum, by frozen waves, a mode at Γ or on the zone's boundary is too soft, beside the calculation's noise, to be sure of its frequency or that it's real.", "The remaining notes are on the crystal's structure and ground state.", "The crystal lies 70 meV per atom above another structure of this formula, a measured one (COD 4030430) in space group Fdd2."]}, "run_times": {"this_property": ["Drawing of randomly displaced supercells: 1 s on 4 vCPUs (AMD EPYC).", "r²SCAN+rVV10 single point, 136 runs: from 4 s (30 atoms, 18 k-points) to 54 s (50 atoms, 3×3×3 k-mesh) on 16 vCPUs, summing to 35 min.", "r²SCAN+rVV10 single point, 10 runs: from 19 s (30 atoms, 12 k-points) to 34 s (40 atoms, 2×2×2 k-mesh) on 4 vCPUs (Intel Xeon), summing to 3.9 min.", "r²SCAN DFPT permittivity and Born charges with their ground state (10 atoms, 120 k-points, further k-points of its own for the field's response): 7 s on 16 vCPUs (AMD EPYC).", "phono3py, harmonic phonons, after a fit of force constants to given forces (10 atoms, 891 q-points): 57 s on 16 vCPUs (AMD EPYC).", "phono3py, phonon Boltzmann transport by relaxation times with three-phonon scattering, after a fit of force constants to given forces (10 atoms, 891 q-points): 2.9 min on 16 vCPUs (AMD EPYC).", "Together these used 11 vCPU-hours."]}}